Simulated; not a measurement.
{"formula": "C6H12MnN8O4", "space_group": "P-1", "property": "phonon spectrum", "method": {"name": "harmonic phonons by finite displacements in r²SCAN+rVV10", "program": "The DFT code for the forces and phonopy 4.13 for the interpolation, with our own scripts for the force constants and sums", "known_error": "In our tests of r²SCAN on magnetic insulators, mostly with a U, the highest optical frequency at Γ, without any longitudinal shift, was typically 1% from the measured one and at worst 35% (17 crystals), and the entropy, which lacks the spins' part, up to 22% too low (4)."}, "notes": ["The force constants are from frozen waves at 8 distinct wavevectors, on a superlattice that is at least 10 Å across.", "The LO–TO splitting is from Born charges and ε∞ found by perturbation theory with PBEsol+U, on the crystal as relaxed in PBEsol+U, with a U of 3.9 eV on Mn, so the longitudinal modes and the highest frequency are less sure than the rest.", "The optical frequencies at Γ are without the shift of the longitudinal modes.", "The sums over the modes are given whether or not the crystal survives to each temperature, and leave out anharmonicity, thermal expansion and the spins' part.", "An instability between the calculated wavevectors could be missed, as could a weak one to a uniform strain.", "The Debye temperature is that of a Debye spectrum with the same mean frequency, and can lie far from the usual one, which rests on the sound waves.", "Wavevectors q are in the reciprocal axes of the conventional cell.", "The remaining notes are on the crystal's structure and ground state.", "r²SCAN makes azides too stable beside N₂. So an azide can seem stable though the real one would release energy by giving off N₂.", "Without a U, the gap in r²SCAN+rVV10 of a compound with moments on an open d shell can be several times too narrow.", "r²SCAN+rVV10 can choose the wrong magnetic order, or give one to a crystal that really has none."], "caution": "Some of these results are doubtful; see the notes after them.", "values": {"has_imaginary_modes": null, "highest_frequency_cm-1": 3329, "optical_frequencies_at_gamma_cm-1": [78, 80, 85, 90, 102, 107, 118, 133, 135, 146, 150, 160, 163, 174, 198, 204, 207, 216, 232, 232, 262, 291, 311, 313, 321, 329, 335, 378, 406, 412, 430, 468, 476, 538, 623, 625, 628, 630, 637, 651, 705, 708, 716, 722, 748, 756, 767, 781, 788, 870, 883, 885, 1022, 1034, 1052, 1057, 1150, 1194, 1248, 1282, 1301, 1335, 1373, 1374, 1381, 1407, 1407, 1456, 1458, 1458, 1483, 1507, 1563, 1641, 1664, 1667, 2134, 2149, 3015, 3017, 3085, 3085, 3126, 3127, 3191, 3202, 3229, 3231, 3281, 3295], "highest_longitudinal_frequency_at_gamma_cm-1": 3329, "frequencies_at_zone_boundary_cm-1": {"q = (0, 1/2, 1/2)": [29, 41, 70, 73, 79, 89, 99, 103, 113, 123, 128, 135, 146, 151, 166, 170, 172, 182, 201, 212, 227, 230, 234, 263, 280, 310, 314, 326, 332, 335, 386, 404, 412, 428, 465, 476, 536, 622, 626, 629, 630, 639, 652, 695, 706, 723, 724, 745, 758, 772, 778, 788, 870, 883, 886, 1020, 1036, 1055, 1056, 1151, 1197, 1248, 1282, 1300, 1337, 1374, 1374, 1387, 1396, 1413, 1456, 1458, 1461, 1476, 1508, 1563, 1650, 1657, 1671, 2132, 2208, 3015, 3017, 3085, 3085, 3126, 3127, 3196, 3200, 3227, 3231, 3286, 3318], "q = (1/2, 0, 0)": [39, 50, 82, 82, 92, 93, 97, 99, 116, 120, 121, 133, 150, 157, 158, 172, 174, 188, 190, 214, 223, 237, 257, 263, 300, 313, 317, 323, 328, 336, 360, 406, 411, 429, 465, 477, 536, 624, 627, 627, 630, 639, 650, 704, 707, 711, 725, 755, 758, 772, 778, 790, 871, 881, 886, 1020, 1037, 1051, 1059, 1151, 1195, 1250, 1285, 1301, 1333, 1374, 1374, 1379, 1398, 1415, 1452, 1457, 1462, 1485, 1507, 1560, 1642, 1665, 1672, 2124, 2146, 3015, 3017, 3085, 3085, 3126, 3127, 3197, 3217, 3227, 3250, 3283, 3301], "q = (0, 1/2, 0)": [42, 49, 51, 54, 80, 82, 86, 101, 110, 120, 131, 138, 141, 150, 152, 163, 180, 193, 209, 209, 222, 228, 249, 265, 289, 293, 318, 320, 322, 338, 379, 408, 412, 435, 471, 475, 541, 623, 626, 627, 630, 637, 651, 706, 712, 716, 727, 755, 760, 767, 778, 789, 870, 881, 885, 1023, 1035, 1052, 1058, 1152, 1203, 1248, 1281, 1301, 1337, 1373, 1374, 1385, 1407, 1408, 1455, 1458, 1458, 1486, 1507, 1563, 1641, 1663, 1664, 2135, 2158, 3015, 3017, 3085, 3085, 3126, 3127, 3191, 3206, 3227, 3232, 3281, 3296], "q = (0, 0, 1/2)": [42, 44, 53, 62, 90, 94, 103, 103, 123, 126, 129, 139, 142, 147, 151, 167, 172, 190, 196, 222, 229, 231, 247, 264, 276, 293, 317, 320, 323, 337, 387, 406, 409, 433, 468, 475, 539, 622, 625, 629, 630, 639, 652, 699, 706, 722, 728, 752, 754, 771, 779, 788, 870, 881, 886, 1022, 1036, 1055, 1055, 1153, 1204, 1248, 1281, 1300, 1339, 1374, 1374, 1391, 1397, 1414, 1456, 1458, 1461, 1478, 1509, 1564, 1650, 1656, 1665, 2135, 2168, 3015, 3017, 3085, 3085, 3126, 3127, 3196, 3196, 3229, 3229, 3284, 3315], "q = (1/2, 1/2, 0)": [42, 68, 71, 71, 76, 99, 101, 105, 106, 128, 136, 140, 141, 150, 158, 169, 177, 189, 190, 222, 224, 255, 256, 264, 279, 311, 316, 321, 323, 337, 360, 406, 409, 434, 467, 476, 540, 623, 627, 627, 630, 639, 649, 703, 705, 714, 724, 750, 759, 771, 776, 793, 868, 882, 887, 1022, 1036, 1051, 1059, 1153, 1201, 1250, 1284, 1301, 1334, 1373, 1374, 1382, 1398, 1416, 1451, 1456, 1462, 1488, 1508, 1560, 1642, 1657, 1670, 2126, 2145, 3015, 3017, 3085, 3085, 3126, 3127, 3197, 3215, 3228, 3241, 3283, 3297], "q = (1/2, 1/2, 1/2)": [43, 57, 65, 81, 83, 104, 112, 116, 122, 124, 127, 131, 141, 143, 155, 162, 178, 189, 208, 217, 227, 232, 248, 254, 302, 311, 314, 324, 331, 335, 349, 407, 415, 428, 470, 477, 537, 623, 626, 628, 629, 644, 647, 696, 705, 715, 724, 754, 759, 770, 776, 791, 869, 882, 886, 1022, 1034, 1052, 1058, 1152, 1197, 1250, 1285, 1299, 1335, 1374, 1374, 1380, 1406, 1409, 1451, 1457, 1461, 1487, 1507, 1560, 1652, 1656, 1673, 2137, 2152, 3015, 3018, 3085, 3085, 3126, 3127, 3205, 3206, 3228, 3233, 3297, 3303], "q = (1/2, 0, 1/2)": [59, 69, 75, 82, 93, 94, 99, 107, 122, 127, 132, 133, 140, 142, 150, 164, 180, 188, 211, 222, 228, 245, 249, 252, 288, 305, 316, 321, 324, 337, 349, 407, 414, 433, 472, 477, 541, 623, 626, 627, 630, 644, 648, 694, 703, 716, 723, 751, 758, 771, 776, 791, 868, 882, 888, 1023, 1034, 1052, 1058, 1155, 1202, 1249, 1284, 1299, 1336, 1374, 1374, 1383, 1407, 1409, 1451, 1456, 1461, 1488, 1507, 1560, 1652, 1653, 1667, 2130, 2151, 3015, 3018, 3085, 3085, 3126, 3127, 3204, 3206, 3228, 3234, 3293, 3304]}, "dispersion_cm-1": {"(ζ, 0, 0)": {"ζ = 0": [0, 0, 0, 78, 81, 85, 90, 105, 107, 118, 135, 138, 146, 150, 162, 163, 178, "…", 3214, 3229, 3250, 3281, 3304], "ζ = 1/4*": [27, 33, 60, 77, 87, 90, 96, 106, 112, 121, 126, 134, 145, 157, 160, "…", 3216, 3228, 3250, 3282, 3303], "ζ = 1/2": [39, 50, 82, 82, 92, 93, 97, 99, 116, 120, 121, 133, 150, 157, 158, "…", 3217, 3227, 3250, 3283, 3301]}, "(0, ζ, 0)": {"ζ = 0": [0, 0, 0, 78, 80, 85, 90, 103, 107, 118, 135, 135, 146, 150, 163, 164, 180, "…", 3209, 3229, 3231, 3281, 3296], "ζ = 1/4*": [11, 27, 46, 68, 77, 78, 89, 101, 112, 121, 135, 136, 144, 149, 157, "…", 3208, 3228, 3232, 3281, 3296], "ζ = 1/2": [42, 49, 51, 54, 80, 82, 86, 101, 110, 120, 131, 138, 141, 150, 152, "…", 3206, 3227, 3232, 3281, 3296]}, "(0, 0, ζ)": {"ζ = 0": [0, 0, 0, 78, 80, 85, 90, 103, 107, 118, 134, 135, 146, 150, 161, 163, 183, "…", 3203, 3229, 3231, 3281, 3323], "ζ = 1/4*": [16, 30, 47, 71, 77, 87, 97, 103, 115, 120, 130, 139, 143, 151, 155, "…", 3201, 3229, 3230, 3283, 3319], "ζ = 1/2": [42, 44, 53, 62, 90, 94, 103, 103, 123, 126, 129, 139, 142, 147, 151, "…", 3196, 3229, 3229, 3284, 3315]}}, "density_of_states": {"bin_width_cm-1": 200, "percent_of_modes": [20, 13, 6, 16, 3, 6, 8, 8, 3, 0, 2, 0, 0, 0, 0, 7, 5]}, "mean_frequency_cm-1": 1036, "mean_frequency_by_element_cm-1": {"Mn": 191, "C": 845, "O": 429, "N": 685, "H": 1639}, "debye_temperature_of_the_mean_frequency_K": 1987, "widest_gap_cm-1": 807, "branch_groups": [{"branches": 24, "range_cm-1": [0, 265], "kinetic_energy_percent": {"N": 39, "O": 22, "C": 16, "H": 13}}, {"branches": 7, "range_cm-1": [276, 387], "kinetic_energy_percent": {"O": 35, "C": 23, "N": 23, "H": 14}}, {"branches": 2, "range_cm-1": [403, 415], "kinetic_energy_percent": {"O": 68, "Mn": 10, "C": 10}}, {"branches": 1, "range_cm-1": [428, 435], "kinetic_energy_percent": {"C": 36, "O": 31, "N": 24}}, {"branches": 2, "range_cm-1": [465, 477], "kinetic_energy_percent": {"C": 56, "H": 19, "N": 14, "O": 11}}, {"branches": 1, "range_cm-1": [535, 542], "kinetic_energy_percent": {"O": 40, "C": 32, "N": 22}}, {"branches": 4, "range_cm-1": [622, 630], "kinetic_energy_percent": {"N": 63, "C": 18, "H": 12}}, {"branches": 2, "range_cm-1": [637, 652], "kinetic_energy_percent": {"N": 85, "H": 14}}, {"branches": 4, "range_cm-1": [694, 731], "kinetic_energy_percent": {"H": 50, "N": 22, "C": 20}}, {"branches": 5, "range_cm-1": [745, 793], "kinetic_energy_percent": {"H": 75, "C": 17}}, {"branches": 1, "range_cm-1": [868, 871], "kinetic_energy_percent": {"H": 78, "C": 20}}, {"branches": 2, "range_cm-1": [881, 888], "kinetic_energy_percent": {"H": 51, "C": 31, "O": 11}}, {"branches": 1, "range_cm-1": [1019, 1026], "kinetic_energy_percent": {"H": 61, "C": 35}}, {"branches": 1, "range_cm-1": [1034, 1037], "kinetic_energy_percent": {"H": 68, "C": 31}}, {"branches": 2, "range_cm-1": [1051, 1059], "kinetic_energy_percent": {"H": 64, "C": 35}}, {"branches": 1, "range_cm-1": [1150, 1155], "kinetic_energy_percent": {"C": 56, "O": 17, "N": 16, "H": 11}}, {"branches": 1, "range_cm-1": [1194, 1208], "kinetic_energy_percent": {"H": 33, "N": 30, "C": 24, "O": 13}}, {"branches": 1, "range_cm-1": [1248, 1250], "kinetic_energy_percent": {"C": 43, "N": 39, "H": 17}}, {"branches": 1, "range_cm-1": [1281, 1285], "kinetic_energy_percent": {"H": 71, "C": 14, "N": 13}}, {"branches": 1, "range_cm-1": [1299, 1303], "kinetic_energy_percent": {"C": 59, "N": 20, "H": 16}}, {"branches": 1, "range_cm-1": [1333, 1339], "kinetic_energy_percent": {"N": 45, "C": 29, "O": 17}}, {"branches": 5, "range_cm-1": [1371, 1416], "kinetic_energy_percent": {"N": 46, "H": 38, "C": 15}}, {"branches": 3, "range_cm-1": [1451, 1462], "kinetic_energy_percent": {"H": 92}}, {"branches": 1, "range_cm-1": [1476, 1489], "kinetic_energy_percent": {"H": 76, "C": 15}}, {"branches": 1, "range_cm-1": [1507, 1509], "kinetic_energy_percent": {"C": 47, "N": 41, "H": 11}}, {"branches": 1, "range_cm-1": [1560, 1566], "kinetic_energy_percent": {"C": 75, "H": 18}}, {"branches": 3, "range_cm-1": [1641, 1673], "kinetic_energy_percent": {"H": 66, "C": 27}}, {"branches": 1, "range_cm-1": [2124, 2137], "kinetic_energy_percent": {"N": 99}}, {"branches": 1, "range_cm-1": [2145, 2208], "kinetic_energy_percent": {"N": 99}}, {"branches": 2, "range_cm-1": [3015, 3018], "kinetic_energy_percent": {"H": 97}}, {"branches": 2, "range_cm-1": [3085, 3085], "kinetic_energy_percent": {"H": 91}}, {"branches": 2, "range_cm-1": [3126, 3127], "kinetic_energy_percent": {"H": 91}}, {"branches": 4, "range_cm-1": [3191, 3260], "kinetic_energy_percent": {"H": 93}}, {"branches": 2, "range_cm-1": [3280, 3329], "kinetic_energy_percent": {"H": 94}}], "zero_point_energy_meV_per_atom": 192.7, "vibrational_free_energy_meV_per_atom": {"50 K": 192, "100 K": 191, "200 K": 185, "298 K": 174, "600 K": 120, "1000 K": 8}, "vibrational_entropy_J_per_K_mol_atoms": {"50 K": 1.3, "100 K": 3.8, "200 K": 8.4, "298 K": 12.3, "600 K": 22.0, "1000 K": 31.3}, "isochoric_heat_capacity_J_per_K_mol_atoms": {"50 K": 2.3, "100 K": 5.0, "200 K": 8.5, "298 K": 11.2, "600 K": 16.4, "1000 K": 19.9}, "isochoric_specific_heat_at_298_K_J_per_g_K": 1.1, "mean_on_site_force_constant_N_per_m": {"Mn": 159, "C": 814, "O": 418, "N": 718, "H": 230}, "rms_displacement_along_one_axis_at_298_K_Å": null, "rms_displacement_along_one_axis_at_0_K_Å": null, "rms_displacement_by_axis_at_298_K_Å": null}, "structure": {"cell": {"a": 5.418, "b": 8.188, "c": 7.5, "alpha": 62.84, "beta": 88.95, "gamma": 87.11}, "sites": [["Mn", "1a", 0, 0, 0], ["C", "2i", 0.1612, 0.5067, 0.3516], ["C", "2i", 0.212, 0.3966, 0.5508], ["C", "2i", 0.3227, 0.5142, 0.1875], ["O", "2i", 0.1075, 0.2774, 0.8844], ["O", "2i", 0.2807, 0.9152, 0.2263], ["N", "2i", 0.0543, 0.388, 0.697], ["N", "2i", 0.1647, 0.7962, 0.6227], ["N", "2i", 0.2099, 0.8784, 0.7086], ["N", "2i", 0.2562, 0.9608, 0.7983], ["H", "2i", 0.3828, 0.6537, 0.0966], ["H", "2i", 0.2322, 0.8823, 0.3655], ["H", "2i", 0.2205, 0.4749, 0.0896], ["H", "2i", 0.3778, 0.3088, 0.602], ["H", "2i", 0.4413, -0.0262, 0.2049], ["H", "2i", 0.4841, 0.421, 0.2489]], "relaxed_in": "r²SCAN+rVV10", "starting_structure": "a measured one from the Crystallography Open Database"}, "ground_state": {"method": "r²SCAN+rVV10", "program": "dft", "energy_above_hull_meV_per_atom": 356, "magnetic_order": "antiferromagnetic"}, "notes_on_the_results": {"notes": ["No mode is imaginary at the wavevectors that were calculated. Between them the interpolation dips to 24i cm⁻¹ in a few modes, which is probably its own error. Calculated directly at q = (0, 1/6, −1/6), where it gave 20i, the lowest mode is 26 cm⁻¹.", "The zone's boundary is listed only where a wave doubles the cell. The softest mode there has 26% of its kinetic energy on O, 24% on C, 23% on N and 22% on Mn.", "The displacements are unsettled and may be far off, and the sums at 50 to 200 K are less sure than the rest, since they rest on the longest waves, which the interpolation makes too soft.", "A mode at Γ or on the zone's boundary is too soft, beside the calculation's noise, to be sure of its frequency or that it's real.", "The forces are those of its calculated antiferromagnetic order at 0 K.", "The dispersion's lines are in the reciprocal axes of the conventional cell, and run from Γ up to the wave that doubles the primitive cell. A point with * is interpolated, which is least sure for the lowest branches, and can make a real mode imaginary. At ζ = 0 the longitudinal modes have their shift for that direction. Here the interpolation may well make the lowest modes too soft. Only the lowest and the highest modes are listed, and … stands for the rest.", "The remaining notes are on the crystal's structure and ground state.", "The crystal's relaxation moved far from the starting structure.", "Its volume ends 5% smaller than in the measured structure from which it began. The calculation leaves out thermal and zero-point expansion."]}, "run_times": {"this_property": ["r²SCAN+rVV10 single point, 481 runs (spin-polarised): from 42 s (62 atoms, 48 k-points) to 6.9 min (372 atoms, 8 k-points) on 16 vCPUs, summing to 14 h.", "PBEsol+U single point (62 atoms, 18 k-points, spin-polarised): 13 s on 16 vCPUs (AMD EPYC).", "PBEsol+U relaxation, 2 runs (62 atoms, spin-polarised): 56 s (18 k-points, 14 steps) and 59 s (80 k-points, 2 steps) on 16 vCPUs (AMD EPYC).", "PBEsol+U single point with band energies, 3 runs (62 atoms, 80 k-points, spin-polarised): from 34 s (bands at 30 k-points) to 68 s (bands at 72 k-points) on 16 vCPUs (AMD EPYC), summing to 2.8 min.", "PBEsol+U DFPT permittivity and Born charges with their ground state (62 atoms, 24 k-points, further k-points of its own for the field's response, spin-polarised): 2.0 min on 16 vCPUs (AMD EPYC).", "phonopy, phonon spectrum and thermal properties from given force constants (31 atoms): 30 s on 4 vCPUs (AMD EPYC).", "phonopy, phonon density of states from given force constants (31 atoms): 12 s on 4 vCPUs (AMD EPYC).", "phonopy, phonon dispersion from given force constants (31 atoms): 2 s on 4 vCPUs (Intel Xeon).", "Together these used 219 vCPU-hours."]}}